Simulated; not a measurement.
{"formula": "La3NiFeS7", "space_group": "P6_3", "property": "magnetic ground state among collinear orders", "method": {"name": "r²SCAN", "program": "dft", "known_error": "On insulators without a U in our tests, it told rightly whether a magnet has a net moment or is an antiferromagnet in 124 of 135, missed measured ordered moments by 0.4 μB on average, and gave an order to 9 of 22 that really have none. Its competing phases and elements may have used any of our builds. Put on one zero, their energies agreed within 0.13 meV per atom in nine of ten, but about one magnetic run in fifty ended in another state."}, "notes": ["The moments are spins alone, and a site's is that within a sphere whose radius is about 0.4 of its atom's shortest bond.", "A label such as S1 counts that element's sites, in the structure's order."], "caution": "Some of these results are doubtful; see the notes after them.", "structure": {"cell": {"a": 10.166, "c": 6.031}, "sites": [["La", "6c", 0.145, 0.3739, 0], ["Ni", "2a", 0, 0, 0.2918], ["Fe", "2b", "1/3", "2/3", 0.4176], ["S", "2b", "1/3", "2/3", 0.787], ["S", "6c", 0.0877, 0.2238, 0.5509], ["S", "6c", 0.0979, 0.5778, 0.2798]], "relaxed_in": "r²SCAN", "starting_structure": "a calculated one from the Alexandria database"}, "values": {"magnetic_order": "antiferromagnetic", "kind_of_order_is_decided_in_this_method": true, "net_moment_μB_per_formula_unit": 0.0, "site_moments_μB": {"Ni": [1.39, -1.39], "Fe": [3.52, -3.52], "S1": [0.1, -0.1], "S3": [0.14, -0.14]}, "list_of_orders": [{"order": "the ground state's order (spins opposed in all of the Ni–Ni pairs at 3.07 Å and all of the Fe–Ni pairs at 5.88 Å)", "energy_meV_per_magnetic_atom": -37}, {"order": "spins opposed in all of the Ni–Ni pairs at 3.07 Å and none of the Fe–Ni pairs at 5.88 Å", "energy_meV_per_magnetic_atom": -32}, {"order": "spins opposed in all of the Ni–Ni pairs at 3.07 Å and 2/3 of the Fe–Ni pairs at 5.88 Å", "energy_meV_per_magnetic_atom": -25}, {"order": "Fe opposed to Ni (spins opposed in none of the Ni–Ni pairs at 3.07 Å and all of the Fe–Ni pairs at 5.88 Å)", "energy_meV_per_magnetic_atom": -4.5}, {"order": "parallel spins", "energy_meV_per_magnetic_atom": 0}]}, "ground_state": {"method": "r²SCAN", "program": "dft", "energy_above_hull_meV_per_atom": 0}, "notes_on_the_results": {"notes": ["By their coarse meshes of k-points, the list's energies can be several meV off.", "Spins are opposed in all of the Ni–Ni pairs at 3.02 Å.", "This is the lowest state found from 13 collinear starts. The list's distances and energies, per Ni or Fe atom, are from rougher runs with fewer k-points, on the structure relaxed from parallel spins. With the two compared states relaxed and with the full k-points, this state lies 41 meV per Ni or Fe atom below parallel spins. The list leaves out further states, from −23 up.", "Without a U, the gap in r²SCAN of a compound with moments on an open d shell can be several times too narrow."]}}